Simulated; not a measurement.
{"formula": "RbCuScCl6", "space_group": "C2", "property": "relaxed structure and formation energy", "method": {"name": "r²SCAN+rVV10", "program": "dft"}, "notes": ["A learned potential took the relaxation's first steps, and DFT finished it. No distortion of lower symmetry was looked for, except any that an order of spins or orbitals brings, so the crystal may be unstable against one.", "The hull is built from a list of measured and predicted phases of these elements, in the same method. Most of those were relaxed by a learned potential and then loosely by DFT, which in a few left the potential's cell as it was.", "In our tests the cohesive energies of 22 transition metals missed by 0.4 eV per atom on average, and a compound carries its elements' errors in proportion.", "A label such as Cl1 counts that element's sites, in the structure's order.", "The formation energy is relative to bcc Rb, fcc Cu, hcp Sc (ferromagnetic in r²SCAN+rVV10, unlike the real metal; the moments lower that metal by about 40 meV per Sc atom) and Cl₂ molecules.", "Our list of phases has no other structure of this formula, so none was compared.", "Without a U, the gap in r²SCAN+rVV10 of a compound with moments on an open d shell can be several times too narrow.", "r²SCAN+rVV10 can choose the wrong magnetic order, or give one to a crystal that really has none."], "caution": "Some of these results are doubtful; see the notes after them.", "values": {"formation_energy_eV_per_atom": -1.891, "energy_above_hull_meV_per_atom": 42, "cohesive_energy_eV_per_atom": 3.79, "band_gap_eV": 1.21, "gap_is_direct": false, "least_direct_gap_eV": 1.25, "density_g_per_cm3": 2.67, "volume_Å3_per_atom": 28.15, "magnetic_order": "ferromagnetic", "kind_of_order_is_decided_in_this_method": false, "net_moment_μB_per_formula_unit": 1.0, "dimensions_of_bonding": 3, "is_polar": true, "nearest_neighbours_Å": {"Cu–Cl": 2.28, "Sc–Cl": 2.41, "Rb–Cl": 3.21}, "neighbours": {"Rb": "8 Cl (4 at 3.21, 2 at 3.28 and 2 at 4.07 Å) [4 more Cl at 4.76 to 4.88 Å]", "Cu": "6 Cl (2 at 2.28, 2 at 2.30 and 2 at 2.86 Å) [CuCl₆ octahedron, uneven bonds, angles 81 to 100°]", "Sc": "6 Cl (2 at 2.41, 2 at 2.53 and 2 at 2.55 Å) [ScCl₆ octahedron, angles 77 to 108°]", "Cl1": "1 Cu at 2.28 Å, 1 Sc at 2.55 Å (Cu–Cl–Sc 98°) and 1 Rb at 3.21 Å", "Cl2": "1 Sc at 2.41 Å, 1 Cu at 2.86 Å (Sc–Cl–Cu 90°) and 2 Rb at 3.28 and 4.07 Å", "Cl3": "1 Cu at 2.30 Å, 1 Sc at 2.53 Å (Cu–Cl–Sc 101°) and 1 Rb at 3.21 Å"}, "shortest_distances_of_other_pairs_Å": {"Cu–Sc": 3.65}, "lowest_mixture_of_other_formulas": [{"formula": "Rb3Sc2Cl9", "space_group": "R-3c", "share_of_atoms": 0.518, "formation_energy_eV_per_atom": -2.495, "structure_is_by_analogy": true}, {"formula": "CuCl2", "space_group": "C2/m", "share_of_atoms": 0.333, "formation_energy_eV_per_atom": -0.804, "structure_is_from": "the Materials Project"}, {"formula": "ScCl3", "space_group": "R-3", "share_of_atoms": 0.148, "formation_energy_eV_per_atom": -2.51, "structure_is_from": "the Materials Project"}], "energy_above_that_mixture_meV_per_atom": 42}, "structure": {"cell": {"a": 6.722, "b": 10.563, "c": 7.168, "beta": 95.26}, "sites": [["Rb", "2a", 0, 0, 0], ["Cu", "2b", 0, 0.3034, 0.5], ["Sc", "2b", 0, 0.6491, 0.5], ["Cl", "4c", 0.12, 0.4599, 0.6997], ["Cl", "4c", 0.1766, 0.783, 0.7315], ["Cl", "4c", 0.186, 0.1526, 0.6692]], "relaxed_in": "r²SCAN+rVV10", "before_relaxation": {"source": "a calculated one from the Alexandria database", "space_group": "C2", "cell": {"a": 6.965, "b": 10.738, "c": 7.309, "beta": 95.9}, "sites": [["Rb", "2a", 0, 0, 0], ["Cu", "2b", 0, 0.3029, 0.5], ["Sc", "2b", 0, 0.6486, 0.5], ["Cl", "4c", 0.109, 0.4589, 0.7002], ["Cl", "4c", 0.1667, 0.7777, 0.7341], ["Cl", "4c", 0.1892, 0.1542, 0.6609]]}}, "notes_on_the_results": {"notes": ["The lowest orders that were compared lie within 1 meV per magnetic atom of each other, so in this method the crystal would order only below about 10 K, if at all, unless other pairs of spins couple more strongly.", "Through its 6 Cl, Cu shares edges with 3 Sc. Through its 6 Cl, Sc shares edges with 3 Cu. That count leaves out Rb.", "The magnetic order is undecided, since the lowest states are too close to rank with confidence.", "The band gap is indirect, from the zone-boundary point k = (0, 0, 0.5) to the zone-boundary point k = (0, 1, 0.5). Both edges of the gap belong to the minority spin. The least direct gap within one spin lies at the zone-boundary point k = (0, 1, 0.5). Here k is in the reciprocal axes of the conventional cell."], "on_the_method": {"known_error": "On compounds with a large volume per atom in our tests, it missed measured formation enthalpies by 0.06 eV per atom and volumes by 1.7% on average. Its competing phases and elements may have used any of our builds. Put on one zero, their energies agreed within 0.13 meV per atom in nine of ten, but about one magnetic run in fifty ended in another state."}}, "run_times": {"relaxation_and_ground_state": ["The learned potential PET-MAD, first guess at the structure, which DFT may not use (9 atoms): 9 s on 4 vCPUs (AMD EPYC).", "r²SCAN+rVV10 single point, 9 runs: from 15 s (9 atoms, 24 k-points, light settings) to 42 s (18 atoms, 12 k-points, spin-polarised, light settings) on 4 vCPUs (Intel Xeon), summing to 4.5 min.", "r²SCAN+rVV10 single point, 5 runs (spin-polarised): from 13 s (18 atoms, 18 k-points, light settings) to 39 s (18 atoms, 90 k-points) on 16 vCPUs (Intel Xeon), summing to 1.9 min.", "r²SCAN+rVV10 relaxation (9 atoms, 45 k-points, spin-polarised, 6 steps): 8 s on 16 vCPUs (AMD EPYC).", "r²SCAN+rVV10 single point with band energies, 2 runs (9 atoms, 180 k-points, spin-polarised): 8 s (bands at 35 k-points) and 11 s (bands at 90 k-points) on 16 vCPUs (AMD EPYC).", "Together these used 56 vCPU-minutes."]}}